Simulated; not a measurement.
{"formula": "PrNdCl6", "space_group": "P-6", "property": "effective masses", "method": {"name": "r²SCAN+rVV10 without spin–orbit coupling or phonons, as the bare bands' conductivity masses, averaged over each edge's carriers at 300 K", "program": "Our DFT code and BoltzTraP2 26.3.1", "known_error": "We have no test with 4f electrons in the core, and in our tests against HSE06 with spin–orbit coupling, r²SCAN's mean masses were 8% off for the electrons of 12 semiconductors and 13% off for the holes of nine, which were mostly too light."}, "notes": ["A carrier's mass is the harmonic mean over directions.", "The distance to the next band is the least at one k-point, among the states within 0.1 eV of the edge.", "Real 4f levels, which are left out, can lie within the gap, and then take the place of a band edge.", "The remaining notes are on the crystal's structure and ground state.", "Pr and Nd are calculated as trivalent, with their 4f electrons held in the core, so those moments and levels are left out. Their PAW files are pslibrary's, regenerated with an added f projector that was set by agreement with VASP.", "The gap in r²SCAN+rVV10 is usually too narrow, but the 4f levels that are left out, above all Pr's and Tb's, can really lie inside a wide gap, and make the real one narrower still."], "structure": {"cell": {"a": 7.404, "c": 4.279}, "sites": [["Pr", "1a", 0, 0, 0], ["Nd", "1d", "1/3", "2/3", 0.5], ["Cl", "3j", 0.054, 0.4204, 0], ["Cl", "3k", 0.2818, 0.2495, 0.5]], "relaxed_in": "r²SCAN+rVV10", "starting_structure": "a calculated one from the Open Quantum Materials Database"}, "values": {"electron_mass_mₑ": 1.2, "electron_masses_by_direction_mₑ": {"in the ab plane": 1.2, "along c": 1.3}, "electron_density_of_states_mass_mₑ": 1.2, "effective_density_of_conduction_states_at_300_K_per_cm3": 3.2e+19, "conduction_bottom_at": "Γ", "distance_to_the_next_conduction_band_eV": 0.24, "hole_mass_mₑ": 2.8, "hole_masses_by_direction_mₑ": {"in the ab plane": 3.7, "along c": 1.9}, "hole_density_of_states_mass_mₑ": 5.9, "effective_density_of_valence_states_at_300_K_per_cm3": 3.6e+20, "valence_top_at": "M", "distance_to_the_next_valence_band_eV": 0.0}, "ground_state": {"method": "r²SCAN+rVV10", "program": "our DFT code", "energy_above_hull_meV_per_atom": 1, "magnetic_order_without_4f_moments": "none"}, "run_times": {"this_property": ["Our DFT code, r²SCAN+rVV10 single point with band energies, 2 runs (8 atoms, 54 k-points): 15 s (bands at 48 k-points) and 22 s (bands at 67 k-points) on 4 vCPUs (Intel Xeon).", "Our DFT code, r²SCAN+rVV10 single point with band energies, 4 runs (8 atoms, 54 k-points): from 9 s (bands at 260 k-points) to 42 s (bands at 320 k-points) on 16 vCPUs (Intel Xeon), summing to 81 s.", "BoltzTraP2, band interpolation and Boltzmann transport (8 atoms, 7 bands, 595 irreducible k-points): 29 s on 4 vCPUs (AMD EPYC).", "Together these used 26 vCPU-minutes."]}}